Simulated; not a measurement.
{"formula": "Cs2NaScCl6", "space_group": "Fm-3m", "property": "spin–orbit splittings at the band edges", "method": {"name": "r²SCAN with spin–orbit coupling", "program": "dft", "known_error": "In our tests on 11 semiconductors with no atom heavier than tellurium, r²SCAN's split-off energies were typically 5% under the measured ones (in Carrier and Wei, arXiv:cond-mat/0403409), while its gaps are usually too narrow, and its spin splittings have had only one test against measurement (Sakano et al., arXiv:1205.3005)."}, "notes": ["The bands, and so the gap, were made self-consistent with spin–orbit coupling, with no atom moved.", "The crystal has an inversion, which with time reversal keeps every level twofold, so no band's spins are split.", "The remaining notes are on the crystal's structure and ground state.", "The gap of a halide in r²SCAN+rVV10 is typically 25 to 35% too narrow, by our tests."], "structure": {"cell": {"a": 10.406}, "sites": [["Cs", "8c", 0.25, 0.25, 0.25], ["Na", "4a", 0, 0, 0], ["Sc", "4b", 0.5, 0.5, 0.5], ["Cl", "24e", 0.2613, 0, 0]], "relaxed_in": "r²SCAN+rVV10", "starting_structure": "a calculated one from the Materials Project"}, "values": {"r²SCAN_gap_without_the_coupling_eV": 4.41, "r²SCAN_gap_with_the_coupling_eV": 4.38, "valence_top_at": "Γ", "conduction_bottom_at": "Γ", "valence_spin_splitting_meV": 0, "valence_spin_splitting_coefficient_α_eV_Å": 0, "conduction_spin_splitting_meV": 0, "conduction_spin_splitting_coefficient_α_eV_Å": 0}, "ground_state": {"method": "r²SCAN+rVV10", "program": "dft", "energy_above_hull_meV_per_atom": 0, "magnetic_order": "none"}, "notes_on_the_results": {"notes": ["Without the coupling, the valence edge at Γ is a threefold level. With it, the second pair of levels there lies under 1 meV lower than the first, and the third 65 meV lower. The closest fit to one threefold level has a split-off energy of 65 meV. That doesn't count as a value, since without the coupling another level lies only 229 meV beyond it, and may be among those pairs.", "Without the coupling, the conduction edge at X has three levels within 292 meV. With it, the second pair of levels there lies 283 meV higher than the first, and the third 302 meV higher. The closest fit to one threefold level has a split-off energy of 27 meV. That doesn't count as a value, since unrelated levels can fit so small an energy by chance."]}, "run_times": {"this_property": ["r²SCAN single point, 2 runs (10 atoms): 6 s (5×5×5 k-mesh) and 7 s (3×3×3 k-mesh) on 4 vCPUs (Intel Xeon).", "r²SCAN single point with band energies, 2 runs (10 atoms, 3×3×3 k-mesh): 6 s (bands at 8 k-points) and 12 s (bands at 21 k-points) on 4 vCPUs (Intel Xeon).", "r²SCAN+SOC single point with band energies (10 atoms, 3×3×3 k-mesh, with a search for the band edges over many further k-points): 7 s on 16 vCPUs (Intel Xeon).", "Together these used 3.9 vCPU-minutes."]}}